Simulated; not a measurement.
{"formula": "Mg3Ni2In4", "space_group": "C2/m", "property": "plasma frequency and Fermi velocity", "method": {"name": "r²SCAN", "program": "The DFT code and BoltzTraP2 26.3.1", "known_error": "In our tests on 28 metals, its plasma frequencies missed the measured ones by 13% in the median and were mostly too high, most of all in the magnets Fe and FeSn, at 1.7 and 2.6 times the measured."}, "notes": ["BoltzTraP2 interpolated the bands from 2360 irreducible k-points. The sums over the Fermi surface are at 300 K, without spin–orbit coupling. The plasma frequency is Drude's, unscreened. All electrons are taken to have one mean free path λ, which isn't calculated. Correlations that make electrons heavier are left out."], "structure": {"cell": {"a": 10.382, "b": 4.264, "c": 8.136, "beta": 89.76}, "sites": [["Mg", "2a", 0, 0, 0], ["Mg", "4i", 0.383, 0, 0.2987], ["Ni", "4i", 0.2611, 0, 0.5869], ["In", "4i", 0.0924, 0, 0.3577], ["In", "4i", 0.3095, 0, 0.8956]], "relaxed_in": "r²SCAN", "starting_structure": "a calculated one from the Alexandria database"}, "values": {"plasma_frequency_eV": 5.3, "rms_fermi_velocity_1e5_m_per_s": 7.36, "resistivity_times_mean_free_path_1e-16_ohm_m2": 13.6, "lowest_plasma_frequency_eV": 4.85, "highest_plasma_frequency_eV": 5.58, "resistivity_times_mean_free_path_along_best_axis_1e-16_ohm_m2": 12.2, "resistivity_times_mean_free_path_along_worst_axis_1e-16_ohm_m2": 16.6}, "ground_state": {"method": "r²SCAN", "program": "dft", "energy_above_hull_meV_per_atom": 77, "magnetic_order": "none"}, "notes_on_the_results": {"notes": ["The plasma frequency is 5.58 eV at 6° from [10−1], 5.44 along b and 4.85 at 7° from [101], with a root mean square of 5.30. On their own k-mesh, these sums have 0.40 states per eV and atom at the Fermi level.", "The resistivity times λ is 12.2 × 10⁻¹⁶ Ω m² along [10−1], 12.9 along b and 16.6 at 12° from [101], with a harmonic mean of 13.6."]}, "run_times": {"this_property": ["r²SCAN single point with band energies, 8 runs (9 atoms, 240 k-points): from 9 s (bands at 319 k-points) to 28 s (bands at 1,180 k-points) on 16 vCPUs (AMD EPYC), summing to 2.6 min.", "BoltzTraP2, band interpolation and Boltzmann transport, 4 runs (9 atoms, 7 bands): from 11 s (124 irreducible k-points) to 30 s (2,360 irreducible k-points) on 4 vCPUs (Intel Xeon), summing to 66 s.", "Together these used 46 vCPU-minutes."]}}